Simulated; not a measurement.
{"formula": "AgMg2InSe4", "space_group": "I-42m", "property": "Seebeck coefficient against doping and temperature", "of": {"carriers": "electrons"}, "method": {"name": "Boltzmann equation at a constant relaxation time, on r²SCAN's bands with spin–orbit coupling and without rVV10", "program": "The DFT code and BoltzTraP2 26.3.1"}, "notes": ["BoltzTraP2 interpolated the bands from 109 k-points that symmetry leaves distinct, and misses further points near the edges by about 1 meV.", "Each mass is that of one parabolic band with as many electrons and the same conductivity or Seebeck coefficient.", "The values without an axis are for grains of all orientations side by side.", "While one sign of carrier conducts, the coefficient depends on how the relaxation time changes with energy, and not on its length. The second set of values has scattering in proportion to the density of states, which in doped crystals missed measurements by more, nearly always falling short, and sometimes had the wrong sign.", "The highest power factor is sought among the dopings of 10¹⁷ to 10²¹ per cm³ that give the coefficient the carriers' own sign, and leave the Fermi level within 0.5 eV of the gap.", "Doping only moves the Fermi level in the static crystal's bands, which is crude at 10²¹ per cm³. Phonon drag and polarons are left out, and whether the crystal can be so doped or so heated isn't calculated.", "The remaining notes are on the crystal's structure and ground state.", "r²SCAN+rVV10 puts Cu's and Ag's filled d levels too high, so such a compound's gap is typically 0.6 to 1.1 eV too narrow, and can close."], "caution": "Some of these results are doubtful; see the notes after them.", "structure": {"cell": {"a": 6.051, "c": 11.708}, "sites": [["Ag", "2a", 0, 0, 0], ["Mg", "4d", 0, 0.5, 0.25], ["In", "2b", 0, 0, 0.5], ["Se", "8i", 0.2457, 0.2457, 0.371]], "relaxed_in": "r²SCAN+rVV10", "starting_structure": "a calculated one from the Alexandria database"}, "values": {"net_doping_per_cm3": [1e+18, 1e+19, 1e+20, 1e+21], "seebeck_coefficient_microvolt_per_K": {"300 K": [-272, -106, -28, null], "600 K": [-362, -178, -56, null], "900 K": [-419, -228, -84, null]}, "seebeck_coefficient_with_scattering_by_density_of_states_microvolt_per_K": {"300 K": [-221, -68, -8, null], "600 K": [-307, -127, -19, null], "900 K": [-358, -170, -32, null]}, "seebeck_coefficient_by_axis_microvolt_per_K": {"a": {"300 K": [-271, -106, -28, null], "600 K": [-362, -178, -56, null], "900 K": [-418, -228, -83, null]}, "c": {"300 K": [-272, -106, -28, null], "600 K": [-363, -178, -57, null], "900 K": [-419, -229, -84, null]}}, "conductivity_over_relaxation_time_1e18_per_ohm_m_s": {"300 K": [0.15, 1.4, 11, null], "600 K": [0.14, 1.4, 11, null], "900 K": [0.13, 1.3, 10, null]}, "conductivity_over_relaxation_time_by_axis_1e18_per_ohm_m_s": {"a": {"300 K": [0.16, 1.5, 11, null], "600 K": [0.15, 1.4, 11, null], "900 K": [0.14, 1.3, 10, null]}, "c": {"300 K": [0.14, 1.4, 10, null], "600 K": [0.13, 1.3, 9.9, null], "900 K": [0.12, 1.2, 9.6, null]}}, "undoped_seebeck_coefficient_microvolt_per_K": {"900 K": -749}, "undoped_seebeck_coefficient_with_scattering_by_density_of_states_microvolt_per_K": {"900 K": -897}, "undoped_seebeck_coefficient_by_axis_microvolt_per_K": {"a": {"900 K": -736}, "c": {"900 K": -778}}, "undoped_conductivity_over_relaxation_time_1e18_per_ohm_m_s": {"900 K": 0.00026}, "undoped_conductivity_over_relaxation_time_by_axis_1e18_per_ohm_m_s": {"a": {"900 K": 0.00027}, "c": {"900 K": 0.00024}}, "undoped_carriers_of_each_sign_per_cm3": {"900 K": 1800000000000000.0}, "fermi_level_above_the_conduction_band_bottom_eV": {"300 K": [-0.01, 0.09, 0.37, null], "600 K": [-0.09, 0.06, 0.36, null], "900 K": [-0.18, 0.02, 0.34, null]}, "conductivity_mass_in_electron_masses": {"300 K": [0.18, 0.2, 0.26, null], "600 K": [0.2, 0.21, 0.27, null], "900 K": [0.21, 0.22, 0.28, null]}, "seebeck_mass_in_electron_masses": {"300 K": [0.17, 0.18, 0.2, null], "600 K": [0.18, 0.18, 0.21, null], "900 K": [0.19, 0.19, 0.21, null]}, "highest_power_factor_over_relaxation_time_1e10_W_per_m_K2_s": {"300 K": 1.7, "600 K": 4.5, "900 K": 8.0}, "doping_at_that_power_factor_per_cm3": {"300 K": 6e+18, "600 K": 2e+19, "900 K": 4e+19}, "seebeck_coefficient_at_that_power_factor_microvolt_per_K": {"300 K": -136, "600 K": -136, "900 K": -138}, "gap_of_these_bands_eV": 1.66}, "ground_state": {"method": "r²SCAN+rVV10", "program": "dft", "energy_above_hull_meV_per_atom": 17, "magnetic_order": "none"}, "notes_on_the_results": {"notes": ["The bands have a gap of 1.66 eV, against a gap of 1.74 eV without spin–orbit coupling.", "Within 0.3 eV of their bottom, the conduction bands have minima at Γ (one valley).", "The undoped values hang on the gap, and the coefficient above all on the assumption that electrons and holes have the same relaxation time. At 900 K they hold only for a perfect crystal, since a real one's defects can outnumber so few carriers. At 900 K the coefficient can be tens of μV/K off, since the sums count no state over 18 kT from the Fermi level. At 300 and 600 K the gap is too wide for the sums to give them.", "A null Seebeck coefficient at one doping is where the Fermi level would lie over 0.5 eV beyond the gap, which wasn't calculated."], "on_the_method": {"known_error": "In our only tests with gaps over 1 eV in r²SCAN, on three oxides and TiCoSb, whose gaps reach 2.2 eV, it fell short of all 14 measured coefficients, typically by a third."}}, "run_times": {"this_property": ["r²SCAN single point, 2 runs (8 atoms): 8 s (75 k-points) and 13 s (200 k-points) on 4 vCPUs (AMD EPYC).", "r²SCAN single point with band energies, 2 runs (8 atoms, 75 k-points): 8 s (bands at 3 k-points) and 15 s (bands at 49 k-points) on 4 vCPUs (AMD EPYC).", "r²SCAN+SOC single point with band energies, 3 runs (8 atoms, 75 k-points): from 14 s (bands at 27 k-points) to 32 s (bands at 95 k-points) on 16 vCPUs (AMD EPYC), summing to 61 s.", "r²SCAN+SOC single point with band energies (8 atoms, 75 k-points, bands at 3 k-points): 25 s on 4 vCPUs (AMD EPYC).", "BoltzTraP2, band interpolation and Boltzmann transport (8 atoms, 10 bands, 109 irreducible k-points): 9 s on 4 vCPUs (AMD EPYC).", "BoltzTraP2, band interpolation and search for valleys (8 atoms, 10 bands, 109 irreducible k-points): 9 s on 4 vCPUs (AMD EPYC).", "Together these used 22 vCPU-minutes."]}}